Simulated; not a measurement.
{"molecule": "SiHCl2", "what": "The cross section and rate for the ionisation of dichlorosilyl radical by electrons, with its polarisability, in the gas", "formula": "HCl2Si", "about": "Each species is calculated as one molecule in vacuum, in its lowest form found. Molecules are chosen to fill series, and some have never been made.", "series": ["The ions of MHCl2, in the gas", "The ions of SiCl2X, in the gas", "The ions of SiHX2, in the gas", "The ions of SiHₙCl2, in the gas", "The ions of SiH₃₋ₙClₙ, in the gas", "The ions of SiHClₙ, in the gas"], "method": {"structure": "The lowest form found of the neutral, a doublet, from starts that the learned potential OrbMol-v2 proposed. It was relaxed in ωB97X-D3(BJ), in PySCF.", "cross_section": "The binary-encounter-Bethe (BEB) model of Kim and Rudd (Phys. Rev. A 50, 3954), a formula with no fitted constant, on the binding and kinetic energies of Hartree–Fock orbitals from PySCF 2.15.1. Those are in def2-TZVP. The level with the largest share (94%) of the orbital that ωB97X-D3(BJ)'s ion lacks is moved to ωB97M-V's vertical ionisation energy, as is any that lies above that, and the others keep Hartree–Fock's energies, which are often too deep. The rates depend strongly on those levels, so they're rougher than the peak. It's the total over all the ions that a collision gives, but leaves out excitation followed by autoionisation. Orbitals of like energies are listed together. Atoms beyond Ne have that basis uncontracted, and SBKJC core potentials, after Huo and Kim (Chem. Phys. Lett. 319, 576). Ionisation from those cores is left out.", "on_G₀W₀'s_levels": "The same sum, on ωB97X-D3(BJ)'s orbitals in that basis, with their binding energies from PySCF's G₀W₀ (density-fitted, by analytic continuation), and with no level moved. Each estimates a band of the photoelectron spectrum, without spin–orbit coupling, though beyond about 20 eV a real band often breaks up into satellites. Levels that DFT puts deeper than 40 eV only keep DFT's energies, and are marked so. A level's make-up is Löwdin's, in the free atoms' orbitals. Each spin has levels of its own, which only roughly stand for the ion's multiplets.", "dipole_and_polarisability": "ωB97M-V without its VV10 term, in PySCF, with all electrons in x2c-TZVPPall and diffuse functions. The polarisability is the electronic part alone, from the dipole in small static fields."}, "checks_against_measurements": ["On 13 measured peak cross sections of main-group molecules (etchants, CO2 and halides of Si, Ga, Ge and Sn), BEB on Hartree–Fock's levels is off by a mean of 1.54 Å² (20.6%), and it misses the limits that were set beforehand (20% in values, 50% in their differences, and 85% of those with the right sign). Its mean signed error is -9.8%, and its largest is 3.71 Å². Its differences between related molecules are 38% off, and 10 of the 11 that are clearly not zero have the right sign. On those 13, BEB on G₀W₀'s levels is off by 22.7%, and misses the limits too. On 7 more (alcohols, oxides of nitrogen and C2H2), which are too few to judge, the two are off by 12.5% and 20.6%, or 16.1% and 19.5% with a rough value for SiMe4.", "The rates, and the cross sections away from the peak, aren't checked.", "On 240 measured photoelectron bands up to 20 eV, of 50 small closed-shell molecules with no metal (matched in order), G₀W₀ is off by a mean of 0.24 eV (1.6%) and at most 1.0 eV, which passes the limit of 3% that was set beforehand. On 58 measured first bands of closed shells, many with heavy atoms, G₀W₀ is off by a mean of 0.15 eV (1.3%) and at most 0.5 eV, which passes the limit of 3% that was set beforehand. Radicals' aren't checked.", "On 16 measured polarisabilities (of hydrides, halides, three metallocenes and OsO4), ωB97M-V is off by a mean of 0.31 Å³ (3.6%), which passes the limit of 6% that was set beforehand, as do its trends. It had no case like this one, so this counts as unchecked."], "vertical_ionisation_energy_eV": {"ωB97M-V": 8.82, "PBE0-D3(BJ)": 9.0, "r²SCAN-D4": 8.99, "B2GP-PLYP-D3(BJ)": 8.92, "CCSD(T)": 8.92}, "Hartree–Fock_orbitals_[binding_eV,kinetic_eV,electrons]": [[9.9, 18.3, 1, "moved to the ionisation energy"], [12.8, 23.5, 4], [13.2, 23.0, 2], [13.7, 20.9, 1], [14.4, 19.5, 1], [15.0, 17.8, 1], [15.0, 22.6, 1], [15.3, 22.6, 1], [15.4, 17.6, 1], [18.7, 14.9, 1], [19.7, 13.7, 1], [29.9, 14.8, 2], [30.7, 13.2, 2]], "BEB_cross_section_Å²": {"10 eV": 0.145, "12 eV": 0.388, "15 eV": 1.28, "20 eV": 3.67, "30 eV": 6.83, "50 eV": 9.19, "70 eV": 9.51, "100 eV": 9.03, "200 eV": 6.88, "500 eV": 3.9, "1000 eV": 2.32}, "its_peak": {"eV": 67, "Å²": 9.52}, "BEB_rate_coefficient_for_Maxwellian_electrons_m³_per_s": {"kT = 2 eV": {"value": 2.5e-16, "with_the_methods'_highest_and_lowest_ionisation_energies": [2.3e-16, 2.5e-16]}, "kT = 3 eV": {"value": 2e-15, "with_the_methods'_highest_and_lowest_ionisation_energies": [1.9e-15, 2e-15]}, "kT = 5 eV": {"value": 1.3e-14, "with_the_methods'_highest_and_lowest_ionisation_energies": [1.3e-14, 1.3e-14]}, "kT = 10 eV": {"value": 6.8e-14, "with_the_methods'_highest_and_lowest_ionisation_energies": [6.7e-14, 6.8e-14]}}, "on_G₀W₀'s_levels": {"G₀W₀_levels_[binding_eV,kinetic_eV,electrons,make-up]": [[9.2, 18.3, 1, "45% Si 3p, 28% Cl 3p"], [12.3, 23.7, 4, "94% Cl 3p"], [12.6, 23.2, 2, "90% Cl 3p"], [13.1, 20.5, 1, "87% Cl 3p"], [13.5, 19.6, 1, "79% Cl 3p"], [14.3, 17.7, 1, "50% Cl 3p, 26% Si 3p"], [14.5, 22.6, 2, "82% Cl 3p"], [14.6, 17.6, 1, "46% Cl 3p, 27% Si 3p"], [17.6, 14.7, 1, "38% Cl 3p, 32% Si 3s"], [18.1, 14.0, 1, "37% Si 3s, 33% Cl 3p"], [25.5, 15.0, 2, "86% Cl 3s"], [26.2, 13.1, 2, "79% Cl 3s"]], "BEB_cross_section_Å²": {"10 eV": 0.086, "12 eV": 0.308, "15 eV": 1.55, "20 eV": 4.2, "30 eV": 7.65, "50 eV": 10.1, "70 eV": 10.4, "100 eV": 9.79, "200 eV": 7.4, "500 eV": 4.16, "1000 eV": 2.48}, "its_peak": {"eV": 65, "Å²": 10.4}, "BEB_rate_coefficient_for_Maxwellian_electrons_m³_per_s": {"kT = 2 eV": 2.5e-16, "kT = 3 eV": 2.2e-15, "kT = 5 eV": 1.5e-14, "kT = 10 eV": 7.6e-14}, "agreement": "Its first level, at 9.21 eV, is 4% above ωB97M-V's vertical ionisation energy. Its peak is 9% above that on Hartree–Fock's levels, and its rate at kT = 3 eV is 9% above theirs."}, "in_ωB97M-V": {"dipole_moment_D": 1.06, "mean_polarisability_Å³": 8.53}, "atoms_in_ωB97X-D3(BJ)_Å": "Si 0.000 0.000 0.000; H 1.038 -0.795 -0.703; Cl 0.667 1.928 0.132; Cl -0.235 -0.783 1.875", "run_times": ["ωB97X-D3(BJ) relaxations of a neutral species, with its vibrations, and its single points in four functionals and with spin–orbit coupling, and its ions at that structure, its Hartree–Fock orbitals and its dipole in small fields, in PySCF (4 atoms): 180 s on 4 vCPUs (AMD EPYC).", "ωB97X-D3(BJ) single points of a neutral and its cation, with the neutral's Hartree–Fock orbitals and G0W0 levels, in PySCF (4 atoms): 20 s on 4 vCPUs (AMD EPYC)."]}